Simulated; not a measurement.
{"formula": "Ta3V7Si6", "space_group": "P-62m", "property": "magnetic ground state among collinear orders", "method": {"name": "r²SCAN", "program": "dft", "known_error": "On metals of V to Ni other than oxides and halides in our tests, it told rightly whether a magnet has a net moment or is an antiferromagnet in 82 of 96, made strong magnets' net moments 14% too large on average, and gave moments to 13 of 22 that have no magnetic order. Its competing phases and elements may have used any of our builds. Put on one zero, their energies agreed within 0.13 meV per atom in nine of ten, but about one magnetic run in fifty ended in another state."}, "notes": ["The moments are spins alone, and a site's is that within a sphere whose radius is about 0.4 of its atom's shortest bond.", "A label such as V1 counts that element's sites, in the structure's order.", "The values with spin–orbit coupling rest on a further run, with no atom moved and the spins started along c. All the others leave it out.", "The polarisation is averaged over about 0.1 eV.", "Moments that are too large can reverse the polarisation's sign, as they do in iron.", "In our tests r²SCAN made most magnetic metals' net moments too large, a few by over half. A weak moment can be several times too large, and even a large one may not be real."], "caution": "Some of these results are doubtful; see the notes after them.", "structure": {"cell": {"a": 7.262, "c": 4.871}, "sites": [["Ta", "3f", 0.2343, 0, 0], ["V", "3g", 0.7454, 0, 0.5], ["V", "4h", "1/3", "2/3", 0.2515], ["Si", "3f", 0.5929, 0, 0], ["Si", "3g", 0.3946, 0, 0.5]], "relaxed_in": "r²SCAN", "starting_structure": "a calculated one from the Materials Project"}, "values": {"magnetic_order": "ferromagnetic", "kind_of_order_is_decided_in_this_method": true, "net_moment_μB_per_formula_unit": 3.17, "magnetisation_T": 0.17, "site_moments_μB": {"Ta": 0.04, "V1": 1.13, "V2": -0.22}, "spin_polarisation_at_fermi_level_percent": 13, "with_spin_orbit": {"sizes_of_spin_moments_μB": {"V": {"from": 0.22, "to": 1.13}}, "net_spin_moment_μB_per_formula_unit": 3.13}, "without_it_on_the_same_k_points": {"sizes_of_spin_moments_μB": {"V": {"from": 0.23, "to": 1.14}}, "net_spin_moment_μB_per_formula_unit": 3.19}, "list_of_orders": [{"order": "parallel spins", "energy_meV_per_magnetic_atom": 0}, {"order": "spins opposed in none of the V1–V1 pairs at 3.20 Å, 2/3 at 4.77 Å and none at 4.87 Å (1.1 μB on only 3/7 of the V)", "energy_meV_per_magnetic_atom": 11.6}, {"order": "spins opposed in all of the V2–V2 pairs at 2.45 Å, all of the V1–V2 pairs at 3.01 Å, none of the V1–V1 pairs at 3.20 Å, none at 4.77 Å and half at 4.87 Å (0.4 to 1.0 μB on only 5/7 of the V)", "energy_meV_per_magnetic_atom": 17.2}]}, "ground_state": {"method": "r²SCAN", "program": "dft", "energy_above_hull_meV_per_atom": 21}, "notes_on_the_results": {"notes": ["By their coarse meshes of k-points, the list's energies can be several meV off.", "This is the lowest state found from 11 collinear starts. The list's distances and energies, per magnetic atom, are from rougher runs with fewer k-points, on the structure relaxed from parallel spins. With the two compared states relaxed and with the full k-points, the best other state lies 10.7 meV per magnetic atom higher. The list leaves out further states, from +25 up. The atoms that count as magnetic here are 3/7 of the V."]}}